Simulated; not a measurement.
{"formula": "AgP15", "space_group": "P-1", "property": "point defect", "of": {"defect": "As on P's site", "site": ["P", "2i", 0.3667, 0.5488, 0.6286]}, "method": {"name": "HSE06 supercell at one k-point, with the atoms held where r²SCAN+rVV10 left them after a search in PBEsol, and corrected for its size", "program": "VASP 6.6.1, with our DFT code for the band gap and the permittivities, and pydefect 0.10.1 for the correction", "known_error": "This sort of defect wasn't checked systematically, but donors' levels deeper than 0.1 eV were 0.3 eV from measured ones on average, and anion vacancies' 0.5 eV."}, "notes": ["An electron that might trap itself beside it wasn't sought. Only the nearest neighbours are listed, so longer bonds may be left out.", "The remaining notes are on the crystal's structure and ground state.", "The gap in r²SCAN+rVV10 is typically 20 to 30% too narrow, by our tests."], "values": {"host_band_gap_eV": 1.65, "stable_charges": [0], "transition_levels": []}, "structure": {"cell": {"a": 6.986, "b": 8.995, "c": 11.19, "alpha": 100.17, "beta": 99.12, "gamma": 106.04}, "sites": [["Ag", "2i", 0.1678, 0.2754, 0.5006], ["P", "2i", 0.0398, 0.8372, 0.3475], ["P", "2i", 0.0568, 0.4525, 0.2275], ["P", "2i", 0.1099, 0.2362, 0.8538], ["P", "2i", 0.1206, 0.6519, 0.6434], ["P", "2i", 0.1682, 0.8271, 0.0722], ["P", "2i", 0.1813, 0.4949, 0.9027], ["P", "2i", 0.1966, 0.0773, 0.1479], ["P", "2i", 0.2446, 0.6856, 0.3464], ["P", "2i", 0.2684, 0.0797, 0.3506], ["P", "2i", 0.2797, 0.8825, 0.7758], ["P", "2i", 0.3667, 0.5488, 0.6286], ["P", "2i", 0.4111, 0.7758, 0.21], ["P", "2i", 0.459, 0.5674, 0.8262], ["P", "2i", 0.449, 0.9979, 0.651], ["P", "2i", 0.4857, 0.177, 0.095]], "relaxed_in": "r²SCAN+rVV10", "starting_structure": "a calculated one from the Materials Project"}, "ground_state": {"method": "r²SCAN+rVV10", "program": "our DFT code", "energy_above_hull_meV_per_atom": 6, "magnetic_order": "none"}, "notes_on_the_results": {"notes": ["Charges from +2 to −2 were calculated, in a supercell of 64 atoms whose images lie 9.7 Å apart. There, at one k-point, VASP relaxed 15 defect structures with PBEsol, and then, with r²SCAN+rVV10, the best at each charge that the defect held. A relaxation stops, often at its first step in the second functional, once it is predicted to gain under 4 meV more in the first or 8 meV in the second, and that gain is counted. One that runs out of steps may have up to 50 meV left. The size correction (after Kumagai and Oba) uses a static permittivity of 8.7 to 13.1 by axis. Of three sites it is on the one that is lowest at a charge of 0, by 0.06 and 0.22 eV in PBEsol. Its other charges were started only there, and on another site its levels may differ. Of the 15 sites that P has, only three were calculated.", "VASP then ran HSE06 on two of the defect's structures and on the perfect cell, with the atoms held. Those are the states that were stable in r²SCAN or might become so, and the hybrid hasn't tested any other charge. The valence-band top is the perfect cell's highest level, moved by r²SCAN's step from its k-point to the true top, and the gap of 1.6 eV is HSE06's by our DFT code.", "The defect is neutral at every Fermi level, with no level found in the gap. No positive state was found to be stable in the gap (though the crossing (+1/0) lies only 0.06 eV inside the valence band). No negative state was found to be stable in the gap.", "Counting from the valence-band top, the study from r²SCAN+rVV10's energies, in the same gap, has no level in the gap.", "At a charge of 0, it has 2 P at 2.31 Å and 1 Ag at 2.61 Å, where P had 2 P at 2.17 Å and 1 Ag at 2.50 Å."]}, "run_times": {"this_property": ["Our DFT code, r²SCAN single point (32 atoms, 18 k-points): 18 s on 4 vCPUs (Intel Xeon 6975P-C).", "Our DFT code, r²SCAN single point (32 atoms, 72 k-points): 4 s on one H100 GPU.", "Our DFT code, r²SCAN single point with band energies, 3 runs (32 atoms, 18 k-points): from 4 s (bands at 30 k-points) to 5 s (bands at 82 k-points) on one H100 GPU, summing to 14 s.", "Our DFT code, r²SCAN single point with band energies (32 atoms, 18 k-points, bands at 15 k-points): 47 s on 4 vCPUs (Intel Xeon 6975P-C).", "Our DFT code, r²SCAN single point with band energies, 2 runs (32 atoms): 8 s (18 k-points, bands at 15 k-points) and 19 s (30 k-points, bands at 4 k-points) on 16 vCPUs.", "Our DFT code, HSE06 single point with band energies (32 atoms, 18 k-points, bands at 4 k-points): 8.5 min on 32 vCPUs (Intel Xeon).", "Our DFT code, r²SCAN DFPT Γ-point phonons, permittivity and Born charges with their ground state (32 atoms, 48 k-points, 480-point k-mesh for the field's response in a reduced basis): 62 min on 32 vCPUs (AMD EPYC).", "pydefect, finite-size charge corrections, 15 runs: 2 to 3 s each on 4 vCPUs (Intel Xeon), summing to 40 s.", "Its runs, timed or not, include those on the perfect crystal, and the semilocal search for the defect's structures."]}}